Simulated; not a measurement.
{"series": "A radical breaks one of a surface atom's bonds (the surface: Ge(111), with one F on each top Ge atom; the site: 1; the bond: to *Ge (a back bond); the atom's end groups: F₂; the atom's bonds to the solid: 2; the atom that the radical attacks: the reacting one; the earlier steps: 1 × F₂)", "what_changes": "the etchant", "about": "These values are gathered from the members' own records, and the series may have further members that aren't given here. A pair of members is compared in the methods that have both. The methods disagree on it if two put it in opposite orders, each by more than any stated margin, and it's otherwise too close to tell if one is within that margin. Signs are counted likewise. A percentage is null where the mean size is within the margin. Agreement between methods doesn't show that they're right.", "quantities": [{"quantity": "the largest rise on the whole way from the reactants to the products, any desorption included, in eV", "methods_and_checks": [{"for": ["Br", "Cl"], "about": "Plane-wave PAW DFT on slabs in the DFT code, with no zero-point terms. A learned potential proposed the structures, r²SCAN+rVV10 converged them, and any other method is a single point on those. For five abstractions of H from silanes and germane by H or Br atoms in the gas, whose measured activation energies are 0.03 to 0.22 eV, r²SCAN+rVV10 and HSE06-D3(BJ) gave no barrier, and CCSD(T) on r²SCAN+rVV10's paths was 67% too low, so all missed our mark. The highest step of one atom's removal didn't predict the measured activation energies of eight whole etches of Si and SiO₂, and missed our mark. Three of those, all by halogens or their atoms, had a stage for which no path to a stable product was found, and the other five were off by 0.8 eV on average (about 80%). RPBE has no dispersion term, so can put a state that dispersion binds, as it does a large adsorbed molecule, far too high. The methods' agreement is therefore also counted without it. A value “on a cluster” is a hybrid's on the slab, corrected to the named method on a cluster that is cut from it, and so isn't independent of that hybrid's."}, {"for": ["F"], "about": "Plane-wave PAW DFT on slabs in the DFT code, with no zero-point terms. A learned potential proposed the structures, r²SCAN+rVV10 converged them, and any other method is a single point on those. For five abstractions of H from silanes and germane by H or Br atoms in the gas, whose measured activation energies are 0.03 to 0.22 eV, r²SCAN+rVV10 and HSE06-D3(BJ) gave no barrier, and CCSD(T) on r²SCAN+rVV10's paths was 67% too low, so all missed our mark. The highest step of one atom's removal didn't predict the measured activation energies of eight whole etches of Si and SiO₂, and missed our mark. Three of those, all by halogens or their atoms, had a stage for which no path to a stable product was found, and the other five were off by 0.8 eV on average (about 80%). RPBE has no dispersion term, so can put a state that dispersion binds, as it does a large adsorbed molecule, far too high. The methods' agreement is therefore also counted without it."}], "members": [{"member": "Br", "note": "No saddle was found. Its own record lists a doubt. In the surface before the step F74 lies 1.8 Å under Ge46, where it may not get directly from the gas. Its path was found by leading the etchant in along one line, and a free one may react elsewhere first.", "r²SCAN+rVV10": 0.0}, {"member": "Cl", "note": "No saddle was found. Its own record lists a doubt. In the surface before the step F74 lies 1.8 Å under Ge46, where it may not get directly from the gas. Its path was found by leading the etchant in along one line, and a free one may react elsewhere first.", "r²SCAN+rVV10": 0.0}, {"member": "F", "note": "No path was found. A search for the etchant's first reaction there has a record of its own. In the surface before the step F74 lies 1.8 Å under Ge46, where it may not get directly from the gas."}]}, {"quantity": "the reaction energy, in eV", "methods_and_checks": [{"for": ["Br", "Cl"], "about": "Plane-wave PAW DFT on slabs in the DFT code, with no zero-point terms. A learned potential proposed the structures, r²SCAN+rVV10 converged them, and any other method is a single point on those. For five abstractions of H from silanes and germane by H or Br atoms in the gas, whose measured activation energies are 0.03 to 0.22 eV, r²SCAN+rVV10 and HSE06-D3(BJ) gave no barrier, and CCSD(T) on r²SCAN+rVV10's paths was 67% too low, so all missed our mark. The highest step of one atom's removal didn't predict the measured activation energies of eight whole etches of Si and SiO₂, and missed our mark. Three of those, all by halogens or their atoms, had a stage for which no path to a stable product was found, and the other five were off by 0.8 eV on average (about 80%). RPBE has no dispersion term, so can put a state that dispersion binds, as it does a large adsorbed molecule, far too high. The methods' agreement is therefore also counted without it. A value “on a cluster” is a hybrid's on the slab, corrected to the named method on a cluster that is cut from it, and so isn't independent of that hybrid's."}, {"for": ["F"], "about": "Plane-wave PAW DFT on slabs in the DFT code, with no zero-point terms. A learned potential proposed the structures, r²SCAN+rVV10 converged them, and any other method is a single point on those. For five abstractions of H from silanes and germane by H or Br atoms in the gas, whose measured activation energies are 0.03 to 0.22 eV, r²SCAN+rVV10 and HSE06-D3(BJ) gave no barrier, and CCSD(T) on r²SCAN+rVV10's paths was 67% too low, so all missed our mark. The highest step of one atom's removal didn't predict the measured activation energies of eight whole etches of Si and SiO₂, and missed our mark. Three of those, all by halogens or their atoms, had a stage for which no path to a stable product was found, and the other five were off by 0.8 eV on average (about 80%). RPBE has no dispersion term, so can put a state that dispersion binds, as it does a large adsorbed molecule, far too high. The methods' agreement is therefore also counted without it."}], "members": [{"member": "Br", "note": "Its own record lists a doubt. In the surface before the step F74 lies 1.8 Å under Ge46, where it may not get directly from the gas.", "r²SCAN+rVV10": -1.59, "HSE06-D3(BJ)": -1.47, "rev-vdW-DF2": -1.62, "RPBE": -1.29, "ωB97M-V on a cluster": -1.38}, {"member": "Cl", "note": "Its own record lists a doubt. In the surface before the step F74 lies 1.8 Å under Ge46, where it may not get directly from the gas.", "r²SCAN+rVV10": -2.03, "HSE06-D3(BJ)": -1.9, "rev-vdW-DF2": -2.05, "RPBE": -1.76, "ωB97M-V on a cluster": -1.93}, {"member": "F", "note": "Its own record lists a doubt. A search for the etchant's first reaction there has a record of its own. In the surface before the step F74 lies 1.8 Å under Ge46, where it may not get directly from the gas.", "r²SCAN+rVV10": -3.29, "HSE06-D3(BJ)": -3.04, "rev-vdW-DF2": -3.45, "RPBE": -3.1}], "agreement": {"margin": 0.03, "all methods but RPBE and ωB97M-V on a cluster": {"on_each_member's_sign": {"agree": 3, "disagree": 0}, "on_each_pair's_order": {"agree": 3, "disagree": 0}}, "all methods": {"on_each_member's_sign": {"agree": 3, "disagree": 0}, "on_each_pair's_order": {"agree": 3, "disagree": 0}}, "HSE06-D3(BJ) against r²SCAN+rVV10": {"on_each_member's_sign": {"agree": 3, "disagree": 0}, "on_each_pair's_order": {"agree": 3, "disagree": 0}, "mean_difference": 0.167, "mean_absolute_difference_as_percent_of_the_mean_size": 7.2, "mean_absolute_difference_in_changes_between_members_as_percent_of_their_mean_size": 7.6}, "rev-vdW-DF2 against r²SCAN+rVV10": {"on_each_member's_sign": {"agree": 3, "disagree": 0}, "on_each_pair's_order": {"agree": 3, "disagree": 0}, "mean_difference": -0.07, "mean_absolute_difference_as_percent_of_the_mean_size": 3.0, "mean_absolute_difference_in_changes_between_members_as_percent_of_their_mean_size": 8.2}, "RPBE against r²SCAN+rVV10": {"on_each_member's_sign": {"agree": 3, "disagree": 0}, "on_each_pair's_order": {"agree": 3, "disagree": 0}, "mean_difference": 0.253, "mean_absolute_difference_as_percent_of_the_mean_size": 11.0, "mean_absolute_difference_in_changes_between_members_as_percent_of_their_mean_size": 6.5}, "ωB97M-V on a cluster against r²SCAN+rVV10": {"on_each_member's_sign": {"agree": 2, "disagree": 0}, "on_each_pair's_order": {"agree": 1, "disagree": 0}, "mean_difference": 0.155, "mean_absolute_difference_as_percent_of_the_mean_size": 8.6, "mean_absolute_difference_in_changes_between_members_as_percent_of_their_mean_size": 25.0}}}]}